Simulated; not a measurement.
{"formula": "CaFe2In9", "space_group": "P6/mmm", "property": "altermagnetism and spin splitting", "method": {"name": "r²SCAN", "program": "dft", "known_error": "Its classing of a given order agreed with a second analysis for all 137 antiferromagnets in our tests, so it is as sure as the calculated order and structure."}, "notes": ["The remaining notes are on the crystal's structure and ground state.", "r²SCAN puts the magnetic metals Cr, Fe and Co too low in energy beside many of their compounds, so one that has been made can seem unstable, most of all where that element is among its competing phases.", "r²SCAN can give a metal moments that are too large, or that the real one lacks, and can choose the wrong order."], "caution": "The crystal's structure or ground state is in some doubt; see the notes after the results.", "structure": {"cell": {"a": 8.926, "c": 4.095}, "sites": [["Ca", "1a", 0, 0, 0], ["Fe", "2c", "1/3", "2/3", 0], ["In", "3f", 0.5, 0, 0], ["In", "6m", 0.2024, 0.4048, 0.5]], "relaxed_in": "r²SCAN", "starting_structure": "a calculated one from the Alexandria database"}, "values": {"is_altermagnet": false, "largest_spin_moment_within_a_sphere_μB": 2.33}, "ground_state": {"method": "r²SCAN", "program": "dft", "energy_above_hull_meV_per_atom": 118, "magnetic_order": "antiferromagnetic"}, "notes_on_the_results": {"notes": ["In the calculated order, spins are parallel out to 4.09 Å, and opposed in 2/3 of the Fe–Fe pairs at 5.15 Å and in 2/3 at 6.58 Å. The real crystal's pattern can be another.", "It isn't an altermagnet, since a translation takes one spin's atoms to the other's, which makes the two spins' bands the same at every k-point. None of the orders that were searched is one.", "The remaining notes are on the crystal's structure and ground state.", "In its magnetic order, a distortion strains the crystal by up to 0.4% and shifts atoms by up to 0.03 Å, which is averaged out in the structure that is given."]}}